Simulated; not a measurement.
{"material": "amorphous Si₈₇O₇C₆ at 2.470 g/cm³", "nominal_atomic_percent": {"C": 6.0, "O": 7.0, "Si": 87.0}, "how_its_cells_were_made": "Learned potentials (NEPs) cooled 6 melts of about 100 atoms (starting temperature 2200 to 2400 K) at 4.8 to 21 K/ps, at the stated density. Of several coolings of each, the amorphous one of lowest energy was annealed by the learned potential PET-MAD. The amorphous ones were 3 from NEP89 and 3 from the NEP fitted to PBEsol. VASP, in r²SCAN+rVV10 without spin, then relaxed each glass's atoms at 0 K. Springs hindered gas molecules from forming while it was hot, and O from bonding to C or H. The density is an input. So fast a quench leaves far more dangling bonds than a real film has, and the composition may really crystallise or unmix.", "cell": "Number 6 of 6. One cell's values scatter about the glass's.", "atoms_in_the_cell": {"C": 6, "O": 7, "Si": 87}, "structure": {"method": "A learned potential's quench, last relaxed in r²SCAN+rVV10 by our DFT code.", "cubic_cell_side_angstrom": 12.088, "positions_angstrom": {"C": [[0.56, 8.06, 5.43], [9.68, 8.2, 6.06], [11.84, 10.18, 7.53], [7.25, 8.92, 4.13], [10.36, 9.07, 3.42], [9.1, 10.81, 5.89]], "O": [[11.28, 2.07, 10.27], [8.07, 11.62, 0.89], [9.58, 0.66, 8.9], [10.02, 11.85, 11.35], [10.75, 11.42, 1.88], [9.59, 9.59, 0.58], [7.55, 11.78, 10.18]], "Si": [[2.56, 11.28, 8.56], [11.67, 9.2, 9.19], [7.04, 8.35, 0.14], [10.95, 7.81, 4.75], [9.99, 9.79, 7.06], [8.93, 9.41, 4.79], [0.01, 4.66, 6.23], [0.75, 1.46, 2.56], [5.7, 10.44, 7.17], [3.04, 7.35, 7.4], [7.03, 0.57, 3.97], [4.26, 0.78, 8.94], [2.24, 0.82, 0.93], [9.43, 9.46, 9.3], [8.45, 2.5, 6.7], [4.72, 7.94, 0.17], [1.92, 3.28, 3.46], [0.92, 9.78, 6.08], [4.77, 4.75, 10.12], [4.37, 10.94, 2.88], [4.98, 2.03, 7.14], [10.53, 1.85, 5.27], [5.42, 4.99, 5.69], [6.09, 8.39, 8.39], [10.99, 5.42, 4.32], [2.65, 8.98, 9.19], [0.85, 6.8, 6.81], [8.33, 6.93, 1.45], [6.77, 4.74, 9.02], [5.14, 4.62, 2.0], [3.91, 7.7, 5.06], [1.76, 7.59, 4.08], [1.08, 9.31, 10.92], [6.91, 2.48, 8.43], [4.97, 1.4, 4.88], [5.19, 6.2, 3.72], [0.37, 11.93, 8.02], [8.75, 0.41, 5.52], [10.99, 1.49, 8.8], [3.37, 9.51, 1.36], [0.09, 3.35, 10.75], [5.74, 1.91, 12.09], [3.65, 3.88, 6.8], [0.88, 11.74, 4.38], [8.43, 5.78, 10.19], [2.11, 5.05, 11.9], [8.6, 5.57, 4.79], [2.58, 10.99, 11.78], [1.18, 5.19, 9.73], [1.31, 9.01, 2.29], [6.52, 6.33, 7.3], [9.98, 5.6, 8.52], [4.27, 5.68, 0.12], [10.5, 3.48, 7.54], [10.8, 2.11, 1.62], [3.19, 5.32, 8.55], [0.52, 1.15, 6.09], [4.44, 0.93, 1.69], [6.78, 10.54, 0.83], [7.27, 3.7, 5.07], [7.8, 2.6, 3.07], [1.69, 3.14, 5.76], [9.15, 11.6, 9.97], [0.13, 7.97, 0.6], [7.31, 7.11, 3.51], [4.96, 11.01, 11.28], [11.57, 10.45, 3.0], [3.27, 11.8, 4.72], [11.88, 6.88, 8.87], [7.79, 8.04, 10.02], [8.74, 4.96, 0.26], [4.7, 8.94, 10.16], [3.31, 10.32, 6.52], [10.04, 3.19, 3.47], [6.33, 0.79, 10.14], [9.64, 11.2, 0.7], [8.84, 6.7, 6.76], [10.13, 8.4, 1.62], [0.4, 5.76, 1.09], [4.09, 2.56, 10.52], [4.16, 2.78, 3.1], [6.62, 10.45, 3.15], [10.94, 4.15, 0.48], [7.03, 3.57, 1.11], [1.03, 5.47, 3.24], [2.08, 2.7, 11.68], [5.77, 9.16, 5.27]]}}, "density": {"method": "It's an input.", "g_per_cm3": 2.47}, "pressure": {"method": "The static pressure at that density, in r²SCAN+rVV10 by our DFT code.", "known_error": "It was within 1.5 GPa of VASP's in 19 films. It depends on the quench, and isn't a prediction of a deposited film's stress.", "gpa": 2.5}, "thermal_conductivity": {"method": "Calculated by the harmonic theory of Allen and Feldman, in r²SCAN+rVV10 without spin, by our plane-wave PAW DFT code. That relaxed the cell's atoms again at its volume, to 0.003 eV/Å, and found its force constants by perturbation theory, at 500 eV and the k-point (¼, ¼, ¼). They were interpolated to 4×4×4 wavevectors. The long-ranged forces of the Born charges are left out in this cell, where the filled and empty levels at that k-point, which may be a defect's, lie within 0.5 eV, and the levels there are smeared by 0.05 eV. A mode's diffusivity sums its couplings to the others by the heat flux, and we gave that sum's delta function a Gaussian's standard deviation of 1.2 meV, which is four spacings of the lower half of the modes. The modes have Bose–Einstein statistics, and the structure is frozen at every temperature. Anharmonicity, the long free paths of sound waves, any electrons' heat and a film's interfaces are left out.", "known_error": "It failed its check, and can read far too low. For 17 films of silicon nitride, silicon and carbon at room temperature, it gave a median 0.7 of the measured value, and 0.4 to 1.0 for eight in ten. It told them apart no better than one constant does. Hydrogenated silicon came out at a third of the measured value, and a bulk diamond-like carbon at under a tenth. Three carbon films read 0.8 to 1.5 at room temperature, and 0.4 to 0.9 at 100 K.", "cautions": ["Some of these results are doubtful; see the notes after them."], "at_300_k_w_per_m_k": 0.716, "along_x_y_and_z_at_300_k_w_per_m_k": [0.752, 0.703, 0.692], "by_temperature_w_per_m_k": {"100 K": 0.419, "150 K": 0.557, "200 K": 0.637, "250 K": 0.685, "300 K": 0.716, "400 K": 0.75, "500 K": 0.767, "600 K": 0.777}, "notes_on_the_results": {"cautions": ["In this cell, halving or doubling the Gaussian changes the value at 100 K by 13%."]}}, "run_times": ["r²SCAN+rVV10 relaxation, perturbation theory and Allen–Feldman sums in our DFT code (100 atoms): 720 s on 16 vCPUs (AMD EPYC)."]}